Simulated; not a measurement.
{"material": "amorphous Nb₀.₈Ti₀.₂O₂.₄ on monolayer WS₂", "family": "amorphous insulators on monolayer channels", "design": {"channel": "WS2", "host": "Nb", "guest": "Ti", "share": 0.2, "nitrogen": 0}, "what": "one periodic stack of amorphous Nb₀.₈Ti₀.₂O₂.₄ and monolayer WS₂, with two interfaces", "formula": "Nb24Ti6W12H8O76S24", "method": "A stack is periodic, with one perfect trigonal prismatic sheet of 12 formula units between the two faces of a film of the insulator. The film was melted and quenched alone by the learned potential PET-MAD, with every mass set to 25 u, and four hydrogens on each face, which extra anions balance (two H₂O in an oxide). Restraints kept it within 21 Å, the anions apart, and each hydrogen on an anion near its face. That potential, with D3's dispersion, laid the sheet on the film and set the stack's height. Then r²SCAN+rVV10 relaxed its atoms for up to about eight steps at Γ, and r²SCAN at one other k-point lined up the sheet and the film's middle by the potentials at their atoms. The insulator's edges are medians over 6 cells of the glass alone, which PET-MAD quenched and r²SCAN relaxed. They are from PBE0 with 1/ε∞ of exact exchange, in one snapshot of PET-MAD's zero-point and 300 K vibrations. The sheet is cut from the 2H crystal, as r²SCAN+rVV10 relaxes that. Its edges are the free sheet's in HSE06, each moved as spin–orbit coupling moves r²SCAN's. The code is our DFT code, but for the crystal, the spin–orbit shifts and the glass's ε∞, which are VASP's.", "check_against_measurements": {"summary": "This method failed its check, against 20 barriers for holes by photoemission on MoS₂ and WS₂ of one or more layers. A change of insulator was 1.31 eV off (root mean square), where 0.5 was allowed and predicting no change gives 1.28. The values were 1.0 eV off, and the worst, one each of TiO₂ and ZnO, 2.5 eV. Three changes of channel on silica were 0.95 eV off, against 0.57. Six conduction edges by internal photoemission were from 0.4 eV too low to 1.4 eV too high. These figures are from before hydrogen was tethered to the anions in the melt. The channel's gap, which the barrier for electrons subtracts, is unchecked, as are the density, the permittivity and the bonds.", "properties": {}}, "caveats": ["The barriers rest on the dipoles of the film's faces, which the potential and the assumed amount of hydrogen set, and the standard errors leave that out. The potential feels no long-range field, and nothing keeps a film unpolarised. So a stack's barriers are for the film's middle, between faces whose own can differ by 2 eV. An insulator that is grown on a sheet may meet it quite differently, and its screening of the sheet's gap isn't included.", "A stack has a gap if r²SCAN gives it over 0.3 eV at its one k-point. The others are averaged in, and the mean is unsound if they are the majority.", "By our own rule, a cell is partly crystallised if its cations' strongest Bragg peak is over half a perfect crystal's. Glassy ones have 0.15 to 0.4 of it, and some lie between.", "The hybrid's gaps of these glasses can miss those of real films by about 2 eV either way. Silica's is 9.9 eV against a measured 8.9 (Afanas'ev and Stesmans, 2000).", "The quick quench leaves defects in some films, such as molecules of water, or silicon with under four anions."], "this_stack": {"electron_barrier_ev": -0.934, "hole_barrier_ev": 4.139, "r2scan_gap_at_one_k_point_ev": 0.664}, "mean_of_all_stacks": {"electron_barrier_ev": -0.095, "hole_barrier_ev": 3.3, "percent_with_a_gap": 100.0}, "partly_crystallised": false, "strongest_bragg_peak_of_the_cations": 0.384, "closest_pair_across_without_hydrogen": {"atoms": "S–O", "angstrom": 2.81}, "hydrogens_on_no_anion": 0, "oxygens_with_two_or_more_hydrogens": 2, "quench_ps": 14.4, "structure_from_learned_potential": {"lattice_angstrom": [[10.97, 0.0, 0.0], [-5.485, 9.5, 0.0], [0.0, 0.0, 24.151]], "sites_fractional": [["W", 0.1395, 0.6684, 0.0665], ["S", 0.8066, 0.3347, 0.0017], ["S", 0.8066, 0.3361, 0.1311], ["W", 0.3066, 0.0015, 0.0667], ["S", 0.9732, 0.6683, 0.0015], ["S", 0.9717, 0.6681, 0.1308], ["W", 0.1399, 0.1682, 0.0666], ["S", 0.8067, 0.8357, 0.0014], ["S", 0.8059, 0.8336, 0.1304], ["W", 0.3062, 0.502, 0.066], ["S", 0.9735, 0.1684, 0.0019], ["S", 0.9735, 0.1685, 0.1314], ["W", 0.4728, 0.8359, 0.0676], ["S", 0.1398, 0.5019, 0.0016], ["S", 0.1404, 0.5021, 0.1311], ["W", 0.4726, 0.3344, 0.0652], ["S", 0.1407, 0.0021, 0.0017], ["S", 0.1395, 0.0015, 0.1312], ["W", 0.6391, 0.6685, 0.0655], ["S", 0.3056, 0.3347, 0.0015], ["S", 0.3079, 0.3361, 0.1306], ["W", 0.8072, 0.002, 0.0667], ["S", 0.4727, 0.6717, 0.0026], ["S", 0.4729, 0.6675, 0.1307], ["W", 0.6403, 0.1683, 0.0666], ["S", 0.3071, 0.8349, 0.0022], ["S", 0.3053, 0.8348, 0.132], ["W", 0.8063, 0.5014, 0.0659], ["S", 0.4736, 0.1673, 0.0015], ["S", 0.4737, 0.1699, 0.1308], ["W", 0.9737, 0.8351, 0.0661], ["S", 0.6398, 0.502, 0.0008], ["S", 0.6378, 0.5011, 0.1289], ["W", 0.9732, 0.335, 0.0666], ["S", 0.6399, 0.0009, 0.0024], ["S", 0.6412, 0.0022, 0.1316], ["O", 0.4139, 0.4425, 0.7145], ["Nb", 0.7249, 0.4376, 0.4699], ["Nb", 0.7884, 0.9524, 0.731], ["O", 0.5499, 0.0662, 0.6696], ["O", 0.2887, 0.8664, 0.6334], ["O", 0.5876, 0.5397, 0.336], ["O", 0.8048, 0.3639, 0.304], ["O", 0.4598, 0.5326, 0.9081], ["Ti", 0.439, 0.8694, 0.672], ["O", 0.3933, 0.6621, 0.6612], ["O", 0.1576, 0.7025, 0.3236], ["O", 0.8495, 0.6017, 0.3521], ["O", 0.0968, 0.5814, 0.7732], ["Nb", 0.4636, 0.167, 0.3668], ["O", 0.0231, 0.8387, 0.6009], ["O", 0.0487, 0.9083, 0.3521], ["Nb", 0.1052, 0.2123, 0.778], ["O", 0.1349, 0.5694, 0.4753], ["O", 0.8174, 0.372, 0.4275], ["O", 0.1122, 0.187, 0.3219], ["O", 0.7961, 0.8396, 0.3686], ["O", 0.1566, 0.0455, 0.5105], ["Nb", 0.0211, 0.1659, 0.6243], ["O", 0.1477, 0.2371, 0.703], ["O", 0.5919, 0.8646, 0.7127], ["Nb", 0.3724, 0.5315, 0.8482], ["O", 0.1803, 0.132, 0.6194], ["O", 0.1877, 0.3835, 0.4731], ["Nb", 0.1796, 0.9471, 0.6461], ["O", 0.3326, 0.7671, 0.4183], ["O", 0.349, 0.9973, 0.33], ["O", 0.5032, 0.0161, 0.491], ["O", 0.6207, 0.1502, 0.3781], ["Ti", 0.5955, 0.2003, 0.6197], ["O", 0.7855, 0.3394, 0.64], ["Ti", 0.08, 0.6818, 0.5061], ["Nb", 0.1599, 0.305, 0.3981], ["Ti", 0.7019, 0.4726, 0.3037], ["O", 0.929, 0.0416, 0.7863], ["O", 0.6671, 0.7079, 0.5553], ["Nb", 0.4919, 0.4884, 0.4029], ["Ti", 0.6604, 0.7445, 0.4736], ["O", 0.4208, 0.1289, 0.573], ["O", 0.6915, 0.1319, 0.5732], ["O", 0.8174, 0.6024, 0.621], ["O", 0.3331, 0.2948, 0.3833], ["O", 0.8821, 0.8353, 0.4717], ["Nb", 0.3349, 0.0321, 0.5076], ["O", 0.4996, 0.7587, 0.5076], ["Nb", 0.251, 0.7189, 0.7998], ["O", 0.3949, 0.4385, 0.6049], ["O", 0.537, 0.8586, 0.5996], ["Nb", 0.8178, 0.7756, 0.6136], ["O", 0.8842, 0.5983, 0.509], ["O", 0.8298, 0.1069, 0.3326], ["O", 0.0997, 0.8679, 0.7149], ["O", 0.3172, 0.1043, 0.6974], ["Nb", 0.9816, 0.0238, 0.4999], ["Nb", 0.6162, 0.9721, 0.5327], ["O", 0.6711, 0.3655, 0.5417], ["Nb", 0.5331, 0.6498, 0.727], ["O", 0.5527, 0.3414, 0.4274], ["O", 0.023, 0.1252, 0.4306], ["O", 0.0867, 0.3595, 0.6177], ["Nb", 0.4667, 0.6399, 0.591], ["O", 0.0277, 0.3531, 0.3724], ["O", 0.5364, 0.5423, 0.802], ["O", 0.6279, 0.721, 0.2419], ["Nb", 0.3661, 0.3045, 0.6617], ["O", 0.7043, 0.6008, 0.4396], ["O", 0.3325, 0.0602, 0.4304], ["O", 0.6242, 0.6696, 0.6543], ["Nb", 0.8566, 0.4732, 0.5862], ["O", 0.0593, 0.583, 0.5769], ["Nb", 0.9249, 0.9983, 0.3244], ["Nb", 0.228, 0.8271, 0.374], ["O", 0.2351, 0.8456, 0.5266], ["O", 0.5341, 0.2923, 0.3078], ["O", 0.7487, 0.9568, 0.4863], ["O", 0.9894, 0.3029, 0.7806], ["O", 0.8925, 0.9446, 0.2563], ["O", 0.2131, 0.8629, 0.8239], ["O", 0.3991, 0.6609, 0.7766], ["Nb", 0.3427, 0.6179, 0.4606], ["O", 0.0728, 0.7627, 0.4327], ["O", 0.3168, 0.5087, 0.3899], ["O", 0.2934, 0.5744, 0.5485], ["Nb", 0.0891, 0.4093, 0.5389], ["Nb", 0.8254, 0.2674, 0.3594], ["O", 0.7367, 0.107, 0.7631], ["O", 0.7142, 0.7651, 0.7613], ["O", 0.5433, 0.7041, 0.4137], ["Ti", 0.2391, 0.979, 0.7635], ["O", 0.2278, 0.3484, 0.8324], ["O", 0.2842, 0.64, 0.8674], ["O", 0.9057, 0.3604, 0.5288], ["O", 0.8729, 0.8801, 0.679], ["O", 0.8967, 0.9714, 0.578], ["O", 0.1986, 0.1043, 0.7943], ["O", 0.3504, 0.8683, 0.7396], ["O", 0.4661, 0.5273, 0.482], ["O", 0.8685, 0.1028, 0.6713], ["O", 0.5385, 0.3213, 0.6536], ["O", 0.02, 0.2007, 0.5408], ["O", 0.732, 0.5549, 0.2393], ["Nb", 0.907, 0.7594, 0.3942], ["H", 0.6926, 0.6206, 0.235], ["H", 0.1939, 0.1831, 0.3095], ["H", 0.5963, 0.6988, 0.2798], ["H", 0.7156, 0.8113, 0.2437], ["H", 0.6824, 0.1242, 0.7355], ["H", 0.0226, 0.4048, 0.7776], ["H", 0.829, 0.1973, 0.7704], ["H", 0.6267, 0.5916, 0.8201]]}, "structure_after_r2scan": {"lattice_angstrom": [[10.97, 0.0, 0.0], [-5.485, 9.5, 0.0], [0.0, 0.0, 24.151]], "sites_fractional": [["W", 0.1006, 0.655, 0.0695], ["S", 0.767, 0.3215, 0.0048], ["S", 0.7671, 0.322, 0.135], ["W", 0.2668, 0.9881, 0.0696], ["S", 0.9338, 0.6544, 0.0044], ["S", 0.9343, 0.6554, 0.1343], ["W", 0.0999, 0.1545, 0.0696], ["S", 0.7668, 0.8216, 0.0042], ["S", 0.7672, 0.8209, 0.1335], ["W", 0.2668, 0.4884, 0.0695], ["S", 0.9335, 0.155, 0.0046], ["S", 0.9336, 0.1546, 0.1347], ["W", 0.4334, 0.8222, 0.0703], ["S", 0.1001, 0.488, 0.0045], ["S", 0.1005, 0.4883, 0.1346], ["W", 0.433, 0.3209, 0.0689], ["S", 0.1006, 0.9884, 0.0044], ["S", 0.0999, 0.9878, 0.1345], ["W", 0.5995, 0.6546, 0.069], ["S", 0.2658, 0.321, 0.0044], ["S", 0.267, 0.3214, 0.1343], ["W", 0.767, 0.9883, 0.0695], ["S", 0.433, 0.6574, 0.0054], ["S", 0.4332, 0.6544, 0.1346], ["W", 0.6005, 0.1551, 0.0699], ["S", 0.2674, 0.8217, 0.0047], ["S", 0.2662, 0.8216, 0.1349], ["W", 0.7671, 0.4882, 0.0698], ["S", 0.4338, 0.1541, 0.0044], ["S", 0.4333, 0.1552, 0.1345], ["W", 0.934, 0.8214, 0.0691], ["S", 0.6013, 0.4879, 0.0045], ["S", 0.5981, 0.487, 0.1334], ["W", 0.9336, 0.3215, 0.0698], ["S", 0.5999, 0.9882, 0.005], ["S", 0.6011, 0.9887, 0.135], ["O", 0.4376, 0.4513, 0.7139], ["Nb", 0.7386, 0.4376, 0.4701], ["Nb", 0.8006, 0.9613, 0.73], ["O", 0.5626, 0.07, 0.6654], ["O", 0.2998, 0.8731, 0.6318], ["O", 0.6051, 0.5429, 0.3369], ["O", 0.8158, 0.3612, 0.302], ["O", 0.4513, 0.5203, 0.9104], ["Ti", 0.4483, 0.8715, 0.6709], ["O", 0.4063, 0.6688, 0.6596], ["O", 0.1675, 0.7023, 0.3255], ["O", 0.8644, 0.6014, 0.3516], ["O", 0.1107, 0.6006, 0.7778], ["Nb", 0.4697, 0.1719, 0.364], ["O", 0.0348, 0.8405, 0.6013], ["O", 0.06, 0.9086, 0.3511], ["Nb", 0.1141, 0.2275, 0.7748], ["O", 0.1491, 0.5712, 0.4744], ["O", 0.8304, 0.3728, 0.4268], ["O", 0.1203, 0.1866, 0.3209], ["O", 0.8084, 0.839, 0.3715], ["O", 0.1662, 0.0408, 0.5108], ["Nb", 0.0395, 0.1736, 0.6239], ["O", 0.1676, 0.2492, 0.6998], ["O", 0.605, 0.8732, 0.711], ["Nb", 0.3823, 0.5399, 0.85], ["O", 0.1952, 0.1356, 0.6179], ["O", 0.203, 0.386, 0.4715], ["Nb", 0.1911, 0.9522, 0.6468], ["O", 0.3486, 0.7651, 0.4174], ["O", 0.3606, 0.9987, 0.3289], ["O", 0.5155, 0.0167, 0.4883], ["O", 0.6305, 0.1587, 0.3767], ["Ti", 0.6115, 0.2059, 0.6164], ["O", 0.8035, 0.3426, 0.6382], ["Ti", 0.0956, 0.685, 0.5055], ["Nb", 0.1714, 0.3058, 0.3956], ["Ti", 0.7176, 0.4757, 0.3018], ["O", 0.9391, 0.0555, 0.785], ["O", 0.6822, 0.7106, 0.5536], ["Nb", 0.5066, 0.4866, 0.4022], ["Ti", 0.6778, 0.7481, 0.4712], ["O", 0.4383, 0.1339, 0.5697], ["O", 0.7065, 0.1348, 0.5696], ["O", 0.8262, 0.6039, 0.6207], ["O", 0.3486, 0.2925, 0.3812], ["O", 0.8987, 0.8354, 0.4714], ["Nb", 0.3477, 0.0342, 0.5057], ["O", 0.5152, 0.7605, 0.5059], ["Nb", 0.2705, 0.7366, 0.8007], ["O", 0.4106, 0.4452, 0.6041], ["O", 0.5495, 0.8628, 0.5972], ["Nb", 0.8308, 0.7802, 0.6138], ["O", 0.8987, 0.5988, 0.5085], ["O", 0.8385, 0.1048, 0.335], ["O", 0.1142, 0.8789, 0.7162], ["O", 0.333, 0.1124, 0.6967], ["Nb", 0.9935, 0.0241, 0.4997], ["Nb", 0.629, 0.974, 0.53], ["O", 0.6863, 0.368, 0.5426], ["Nb", 0.5437, 0.6584, 0.7275], ["O", 0.5654, 0.3406, 0.4282], ["O", 0.04, 0.1283, 0.4307], ["O", 0.1035, 0.3667, 0.6163], ["Nb", 0.4839, 0.6475, 0.5895], ["O", 0.0397, 0.3535, 0.3728], ["O", 0.547, 0.5578, 0.8047], ["O", 0.6215, 0.7125, 0.2459], ["Nb", 0.3842, 0.3131, 0.661], ["O", 0.7182, 0.5996, 0.4399], ["O", 0.3417, 0.0593, 0.4289], ["O", 0.6362, 0.6801, 0.6523], ["Nb", 0.8732, 0.4806, 0.5862], ["O", 0.0749, 0.5892, 0.5766], ["Nb", 0.933, 0.996, 0.3248], ["Nb", 0.2456, 0.8297, 0.374], ["O", 0.2521, 0.8476, 0.5256], ["O", 0.5456, 0.2955, 0.3054], ["O", 0.7655, 0.9598, 0.4848], ["O", 0.9988, 0.3175, 0.769], ["O", 0.8921, 0.9361, 0.2583], ["O", 0.2422, 0.8884, 0.8238], ["O", 0.4042, 0.6638, 0.7719], ["Nb", 0.3565, 0.6164, 0.4597], ["O", 0.0889, 0.765, 0.4318], ["O", 0.332, 0.5068, 0.3885], ["O", 0.3083, 0.5778, 0.547], ["Nb", 0.1038, 0.4114, 0.5373], ["Nb", 0.8327, 0.2661, 0.3585], ["O", 0.7446, 0.1161, 0.7583], ["O", 0.7269, 0.7734, 0.7598], ["O", 0.5583, 0.7046, 0.4125], ["Ti", 0.2541, 0.9979, 0.7644], ["O", 0.2286, 0.3635, 0.8276], ["O", 0.3161, 0.6673, 0.8674], ["O", 0.9217, 0.3646, 0.5281], ["O", 0.8855, 0.8844, 0.6788], ["O", 0.9086, 0.9745, 0.5773], ["O", 0.2103, 0.1215, 0.7923], ["O", 0.3644, 0.8744, 0.7372], ["O", 0.4776, 0.525, 0.4804], ["O", 0.8839, 0.1075, 0.6696], ["O", 0.5542, 0.3253, 0.6514], ["O", 0.0405, 0.205, 0.5402], ["O", 0.741, 0.5642, 0.2402], ["Nb", 0.9225, 0.7595, 0.3936], ["H", 0.6925, 0.6242, 0.2375], ["H", 0.1992, 0.1888, 0.3022], ["H", 0.5959, 0.6951, 0.2846], ["H", 0.7044, 0.8059, 0.2443], ["H", 0.6875, 0.1276, 0.73], ["H", 0.0309, 0.4188, 0.7724], ["H", 0.8358, 0.2086, 0.7632], ["H", 0.6377, 0.5883, 0.8213]]}, "definitions": "The barrier for holes is the channel's valence edge less the insulator's, and that for electrons is the insulator's conduction edge less the channel's. By our own rule, the glass's valence edge passes over one filled level for every 20 anions, which in oxides usually puts it 0.2 to 0.7 eV under the highest, and with nitrogen can put it further. Its conduction edge passes over up to as many empty levels that are spread over fewer than ten atoms.", "run_times": ["r²SCAN and HSE06 on the channel in our DFT code, 2 runs (3 to 12 atoms): 22 to 28 s each on 16 vCPUs (AMD EPYC, Intel Xeon).", "melt, quench and vibrations of the glass with PET-MAD, 6 runs (102 atoms): 1,759 to 2,333 s each on 4 vCPUs (AMD EPYC).", "r²SCAN relaxation of the glass in our DFT code, 6 runs (102 atoms): 398 to 823 s each on 16 vCPUs (AMD EPYC).", "levels of the glass in our DFT code, once with HSE06 and twice with dielectric-dependent PBE0, 6 runs (102 atoms): 441 to 710 s each on 16 vCPUs (AMD EPYC).", "melt and quench of the film with PET-MAD, 16 runs (114 atoms): 836 to 2,286 s each on 4 vCPUs (AMD EPYC, Intel Xeon).", "relaxation of the sheet on the film with PET-MAD and D3, 16 runs (150 atoms): 235 to 990 s each on 4 vCPUs (AMD EPYC, Intel Xeon).", "r²SCAN+rVV10 relaxation of the stack in our DFT code, 16 runs (150 atoms): 60 to 110 s each on 16 vCPUs (AMD EPYC)."]}